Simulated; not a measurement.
{"formula": "ScAl7N8", "space_group": "Cm", "property": "core-level binding energy in X-ray photoemission", "of": {"line": "N 1s"}, "method": {"name": "HSE06 without the valence electrons' spin–orbit coupling, with a core electron taken out of one atom in a supercell of 64 atoms, and the valence electrons relaxed (ΔSCF)", "program": "dft", "known_error": "In our tests without moments, this calculation in HSE06 missed 25 measured lines of B to Ti by 0.45 eV on average, mostly on the low side."}, "notes": ["The hole leaves the supercell charged. The DFT code adds 0.52 eV for its periodic images, with the electrons' permittivity of 4.5 to 4.6 that it gives in r²SCAN.", "Counted from the valence band's top, an energy tells as much of that top as of the atom's charge, and a spectrum that is counted from the Fermi level would lie higher.", "The sites of N are numbered as the structure lists them, and a value without a site is the mean over its atoms.", "The energies are the calculation's own, with no measured line to set their scale. In the supercell, the DFT code's search for a lower state of the electrons was off. Satellites, vibrations and surfaces are left out.", "The remaining notes are on the crystal's structure and ground state.", "The gap in r²SCAN is typically 20 to 30% too narrow, by our tests."], "structure": {"cell": {"a": 10.037, "b": 6.321, "c": 7.426, "beta": 132.42}, "sites": [["Sc", "2a", 0, 0, 0], ["Al", "2a", 0.0914, 0, 0.6677], ["Al", "2a", 0.5068, 0, 0.0055], ["Al", "2a", 0.5827, 0, 0.6645], ["Al", "4b", 0.2544, 0.253, 0.5017], ["Al", "4b", 0.3413, 0.2476, 0.1728], ["N", "2a", 0.2063, 0, 1.0004], ["N", "2a", 0.2828, 0, 0.6683], ["N", "2a", 0.7004, 0, 0.0034], ["N", "2a", 0.762, 0, 0.6476], ["N", "4b", 0.0329, 0.2643, 0.1804], ["N", "4b", 0.4455, 0.2523, 0.5033]], "relaxed_in": "r²SCAN", "starting_structure": "an ordered model of a disordered alloy, made by putting other elements into a structure from the Materials Project or the Crystallography Open Database and relaxing it with the learned potential PET-OMat"}, "values": {"binding_energy_from_the_valence_band_top_eV": 393.57, "binding_energy_from_the_valence_band_top_by_site_eV": {"N1": 393.47, "N2": 393.81, "N3": 393.86, "N4": 393.27, "N5": 393.3, "N6": 393.76}, "counted_from": "the valence band's top"}, "ground_state": {"method": "r²SCAN", "program": "dft", "energy_above_hull_meV_per_atom": 84, "magnetic_order": "none"}, "notes_on_the_results": {"notes": ["The same calculation in plain r²SCAN gives a mean of 394.60 eV. Part of that difference is the core's own, and alike in all of the element's crystals."]}, "run_times": {"this_property": ["HSE06 single point (16 atoms, 32 k-points): 19 s on 16 vCPUs (AMD EPYC).", "r²SCAN DFPT permittivity and Born charges with their ground state (16 atoms, 63 k-points, further k-points of its own for the field's response): 11 s on 16 vCPUs (AMD EPYC).", "pydefect, image-charge correction: 1 s on 4 vCPUs (Intel Xeon).", "HSE06 ΔSCF core-level binding energy from a ground state and a spin-polarised core-hole run, 6 runs (64 atoms, 8 k-points): 8.6 to 19 min each on 16 vCPUs (AMD EPYC), summing to 73 min.", "r²SCAN single point (16 atoms, 32 k-points): 7 s on 4 vCPUs (AMD EPYC).", "r²SCAN ΔSCF core-level binding energy from a ground state and a spin-polarised core-hole run, 6 runs (64 atoms, 8 k-points): 40 to 52 s each on 16 vCPUs (AMD EPYC), summing to 4.6 min.", "Together these used 21 vCPU-hours."]}}